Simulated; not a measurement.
{"formula": "Ca2YAl", "space_group": "P4mm", "property": "Bader charges", "method": {"name": "r²SCAN, with Bader's analysis of the density", "program": "our DFT code", "known_error": "In our tests on over 100 crystals, our DFT code's and VASP's mean charges of an element differed by 0.01 e in the median, and by about 0.3 e at most, in perchlorates, where our DFT code's match a calculation with all the electrons."}, "notes": ["Sites are numbered by element in the order of the structure's list, and are given only where an element's atoms differ by 0.05 e or more.", "A Bader charge is not an oxidation state: in a salt it's usually smaller, and in an alloy it also counts how the atoms share the space.", "Our own script averages the atoms' charges, and gives any maximum of the density on a bond between two like atoms of a non-metal or metalloid to those atoms.", "Electrons between the atoms, as in an electride, count as an atom's unless the density has a maximum there."], "values": {"mean_charges_e": {"Ca": 1.08, "Y": 0.07, "Al": -2.23}, "charges_of_unlike_sites_e": {"Ca1": 1.15, "Ca2": 1.0}, "mean_basin_volumes_Å3": {"Ca": 21.0, "Y": 40.1, "Al": 46.8}}, "structure": {"cell": {"a": 3.652, "c": 9.67}, "sites": [["Ca", "1a", 0, 0, 0], ["Ca", "1b", 0.5, 0.5, 0.3236], ["Y", "1a", 0, 0, 0.6208], ["Al", "1b", 0.5, 0.5, 0.7986]], "relaxed_in": "r²SCAN", "starting_structure": "a calculated one from the Alexandria database"}, "ground_state": {"method": "r²SCAN", "program": "our DFT code", "energy_above_hull_meV_per_atom": 95, "magnetic_order": "none"}, "run_times": {"this_property": ["Our DFT code, r²SCAN single point with Bader charges (4 atoms, 1,620 k-points): 11 s on 4 vCPUs (AMD EPYC)."]}}